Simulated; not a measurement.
{"formula": "KNa2BiCl6", "space_group": "R3", "property": "refractive index and optical absorption", "method": {"name": "r²SCAN with spin–orbit coupling, by independent particles, with the shift that would give HSE06's gap without the coupling, and without excitons, local fields or phonons", "program": "dft", "known_error": "In our tests it missed 15 measured gaps of compounds of Tl, Pb or Bi by 0.4 eV on average, mostly too low, and eight refractive indices were 4% too high."}, "notes": ["Each transition is smeared by 0.1 eV, which limits how well an onset is placed.", "The remaining notes are on the crystal's structure and ground state.", "Without spin–orbit coupling, the gap in r²SCAN+rVV10 of a compound of Pb, Bi or Po can be far wider than the real one, as it is in PbTe and Bi₂Te₃.", "With spin–orbit coupling a gap in r²SCAN+rVV10 is usually too narrow, so it needn't be nearer the real one than the gap without."], "values": {"refractive_index_at_long_wavelengths": 1.8, "electronic_permittivity": 3.25, "refractive_index_at_589_nm": 1.87, "refractive_index_at_589_nm_by_polarisation": {"across c": 1.87, "along c": 1.85}, "birefringence_at_long_wavelengths": 0.013, "birefringence_at_589_nm": 0.017, "abbe_number": 17, "onset_of_direct_absorption_at_1_per_μm_eV": 4.0, "onset_above_band_gap_eV": 0.0, "onset_of_direct_absorption_at_10_per_μm_eV": 4.0, "direct_absorption_at_589_nm_per_μm": 0, "efficiency_of_an_ideal_solar_cell_0.5_μm_thick_by_direct_absorption_percent": 0.0}, "structure": {"cell": {"a": 7.135, "c": 19.035}, "sites": [["K", "3a", 0, 0, 0], ["Na", "3a", 0, 0, 0.2017], ["Na", "3a", 0, 0, 0.7163], ["Bi", "3a", 0, 0, 0.5183], ["Cl", "9b", 0.0137, 0.3467, 0.7827], ["Cl", "9b", 0.0755, 0.718, 0.2772]], "relaxed_in": "r²SCAN+rVV10", "starting_structure": "a calculated one from the Alexandria database"}, "ground_state": {"method": "r²SCAN+rVV10", "program": "dft", "energy_above_hull_meV_per_atom": 23, "magnetic_order": "none"}, "notes_on_the_results": {"notes": ["Every transition is moved up by 0.55 eV, which without the coupling would make the least direct gap 5.13 eV, as in HSE06. The coupling narrows r²SCAN's least direct gap by 1.14 eV, to 3.45 eV, which the shift makes 4.00 eV. The band gap is taken as 4.00 eV too, since the change in r²SCAN's would leave the one in HSE06 at 4.01 eV, above that direct gap.", "Up to 11 eV, the mean ε₂, smoothed by 0.1 eV, has peaks of 4.2 at 4.1 eV, 3.4 at 5.3 eV, 4.2 at 6.0 eV and 4.4 at 7.2 eV.", "Without the coupling, by the same functional and shift, absorption would reach 1 per μm at 5.13 eV, which is 0.04 eV above its band gap of 5.09 eV; the index at 589 nm would be 1.82; the Abbe number would be 23.9; a film's efficiency would be 0.0%."]}, "run_times": {"this_property": ["r²SCAN single point, 2 runs (10 atoms): 5 s (50 k-points) and 9 s (162 k-points) on 4 vCPUs (AMD EPYC).", "r²SCAN single point with band energies, 2 runs (10 atoms, 50 k-points): 9 s (bands at 18 k-points) and 11 s (bands at 41 k-points) on 4 vCPUs (AMD EPYC).", "HSE06 single point with band energies (10 atoms, 25 k-points, bands at 4 k-points): 27 s on 16 vCPUs (Intel Xeon).", "r²SCAN+SOC single point with band energies (10 atoms, 50 k-points, with a search for the band edges over many further k-points): 14 s on 16 vCPUs (Intel Xeon).", "r²SCAN+SOC single point with independent-particle optics (10 atoms, 98 k-points, 2,646-point k-mesh for the optics, 186 bands): 7.7 min on 16 vCPUs (Intel Xeon).", "r²SCAN single point with independent-particle optics (10 atoms, 98 k-points, 2,646-point k-mesh for the optics, 93 bands): 1.9 min on 16 vCPUs (Intel Xeon).", "r²SCAN single point with independent-particle optics (10 atoms, 4×4×4 k-mesh, 93 bands, k·p interpolation between the k-points): 32 s on 4 vCPUs (AMD EPYC).", "Together these used 2.8 vCPU-hours."]}}